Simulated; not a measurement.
{"formula": "Ge", "space_group": "Fd-3m", "property": "an insulator's gap by self-consistent GW, with excitons in the screening", "method": {"name": "QSGW with the vertex, starting from the crystal as relaxed in r²SCAN", "program": "VASP 6.6.1; our DFT code", "as_run": ["QSGW with the vertex, by VASP on top of our DFT code's G₀W₀, on the structure that r²SCAN relaxed in our DFT code, without spin–orbit coupling or phonons. Starting from HSE06, the levels and orbitals are iterated in both G and the screening, first plainly and then with the attraction between electrons and holes in the screening."], "by_quantity": ["band gap, least direct gap: QSGW with the vertex"], "in_general": "Quasiparticle self-consistent GW, with a vertex that adds the attraction between electrons and holes to its screening, and so removes most of plain QSGW's excess. A like method missed measured gaps by 0.3 eV on average over 101 crystals (Großmann and colleagues, 2025). Spin–orbit coupling and phonons, which both narrow gaps, are left out. Our DFT code calculates the first step and VASP the further cycles. Our own scripts extrapolate the first step in plane waves and k-points, add the cycles' change, corrected for their coarse mesh, and interpolate onto denser bands."}, "notes": ["QSGW with the vertex, by VASP on top of our DFT code's G₀W₀, on the structure that r²SCAN relaxed in our DFT code, without spin–orbit coupling or phonons. Starting from HSE06, the levels and orbitals are iterated in both G and the screening, first plainly and then with the attraction between electrons and holes in the screening.", "The attraction between electrons and holes makes the electrons screen more strongly, and that is what narrows the gap."], "values": {"band_gap_by_QSGW_with_the_vertex_in_eV": 0.88, "least_direct_gap_by_QSGW_with_the_vertex_in_eV": 0.94}, "structure": {"origin_choice": 2, "cell": {"a": 5.673}, "sites": [["Ge", "8a", 0.125, 0.125, 0.125]], "relaxed_in": "r²SCAN", "starting_structure": "a measured one from the Crystallography Open Database"}, "notes_on_the_results": {"notes": ["Band gap by QSGW with the vertex: 0.88 eV, indirect, from Γ to L. The least direct gap is 0.94 eV, at Γ. In r²SCAN the conduction-band bottom lies elsewhere, at Γ.", "Between the two edge states HSE06 gives a gap of 0.76 eV, one step of GW from it gives 0.95, QSGW gives 0.97 and QSGW with the vertex gives 0.88.", "Convergence: the first step is our DFT code's, extrapolated in its k-mesh and basis. What the cycles add to it is VASP's, on 64 k-points with the screening cut off at 100 eV. A cutoff of 180 eV with more empty bands iterated, on a coarser mesh, changes that by −0.02 eV, which is included. The vertex's step is from 64 k-points, with 14 filled bands and 11 empty ones. The numerical error is about ±0.11 eV, its largest part from the first step's extrapolations."], "on_the_method": {"caveats": ["The vertex's step is from 64 k-points, with 14 filled bands and 11 empty ones. The numerical error is about ±0.11 eV, its largest part from the first step's extrapolations."], "uncertainty_of_the_calculation": {"band gap": "0.11 eV"}}}, "run_times": {"this_calculation": ["Our DFT code, G₀W₀@HSE06 quasiparticle energies with their ground state, 3 runs (2 atoms, 118 bands, 100 eV screening cutoff): from 14 s (2×2×2 k-mesh) to 1.9 min (7×7×7 k-mesh) on 4 vCPUs (Intel Xeon), summing to 2.7 min.", "Our DFT code, G₀W₀@HSE06 quasiparticle energies with their ground state, 3 runs (2 atoms, 2×2×2 k-mesh): from 24 s (448 bands, 260 eV screening cutoff) to 2.9 min (843 bands, 400 eV screening cutoff) on 16 vCPUs (Intel Xeon), summing to 5.8 min.", "Our DFT code, HSE06 ground state for G₀W₀, with its SCF unconverged (2 atoms, 2×2×2 k-mesh): 3 s on 4 vCPUs (Intel Xeon).", "Our DFT code, r²SCAN single point with band energies, 2 runs (2 atoms, 8×8×8 k-mesh): 1 s (bands at 2 k-points) and 4 s (bands at 26 k-points) on 4 vCPUs (Intel Xeon)."]}}